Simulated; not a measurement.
{"formula": "Ag4CuF5", "space_group": "I4/m", "property": "surface energy and work function", "of": {"face": "(1 1 0)", "terminations": ["half a plane of F, with CuF at 0.35 Å beneath it as cut", "half a plane of F, with Ag at 1.30 Å beneath it as cut"]}, "method": {"name": "r²SCAN on a slab", "program": "dft", "known_error": "In our r²SCAN tests on four faces of Fe and Ni, work functions were 0.25 to 1.0 eV too low, and Fe's mean surface energy matched measurement; other magnets' are untested."}, "notes": ["The slab was started in the crystal's magnetic order, and no other was tried at the face.", "The surface stress is rough: in our test on one face of a metal, it went from 0.8 to 1.9 N/m with the mesh and the thickness.", "The moments are sizes, for each element's outermost atoms, however deep those lie. Each is within a sphere whose radius is about 0.4 of its atom's shortest bond, so a change in that bond at the face changes the value by that alone.", "The cut leaves half of one plane on each side, and a face that ends in a whole plane can have very different values.", "The cut breaks 11.2 Ag–F (2.38 to 2.44 Å) and 6.7 Cu–F (1.96 to 2.15 Å) bonds per nm², for the two new faces together.", "The slab's two sides differ, so its energy and stress are their means, and any pair of numbers is in the order of the terminations.", "The slab is bare and stoichiometric. A learned potential (PET-OMat) chose its cut and starting positions, from which r²SCAN relaxed it, with its middle held. A reconstruction may have been missed, and no other thickness was tried.", "The remaining notes are on the crystal's structure and ground state.", "Without a U, r²SCAN can turn an insulating oxide or halide with moments into a metal.", "r²SCAN can give a metal moments that are too large, or that the real one lacks, and can choose the wrong order."], "caution": "The crystal's structure or ground state is in some doubt; see the notes after the results.", "structure": {"cell": {"a": 8.691, "c": 3.724}, "sites": [["Ag", "8h", 0.1421, 0.405, 0], ["Cu", "2a", 0, 0, 0], ["F", "2b", 0, 0, 0.5], ["F", "8h", 0.1338, 0.8049, 0]], "relaxed_in": "r²SCAN", "starting_structure": "a calculated one from the Open Quantum Materials Database", "slab": {"atoms": 40, "thickness_A": 12.6, "surface_cell": {"a": 6.26, "b": 7.45, "gamma": 107.3}}}, "values": {"mean_surface_energy_J_per_m2": 0.57, "work_function_eV": [6.94, 6.25], "mean_tensile_surface_stress_averaged_over_directions_N_per_m": 0.0, "outer_atoms_move_out_from_slab_middle_A": [{"F": -0.18}, {"F": -0.27}], "moment_within_spheres_of_topmost_atoms_μB": [{"Cu": 0.7}, {"Cu": 0.78}], "their_moment_within_spheres_in_the_crystal_μB": [{"Cu": 0.78}, {"Cu": 0.78}]}, "ground_state": {"method": "r²SCAN", "program": "dft", "energy_above_hull_meV_per_atom": 12, "magnetic_order": "antiferromagnetic"}, "notes_on_the_results": {"notes": ["Another cut of this face gives 0.6 J/m², as the mean of its two sides.", "The remaining notes are on the crystal's structure and ground state.", "In its magnetic order, a distortion strains the crystal by up to 2.8% and shifts atoms by up to 0.04 Å, which is averaged out in the structure that is given."]}, "run_times": {"this_property": ["The learned potential PET-OMat, first guess at the structure, which DFT may not use (20 atoms): 11 s on 4 vCPUs (AMD EPYC).", "The learned potential PET-OMat, screening and relaxations of candidate slabs, 3 runs (at most 96 atoms): from 2.0 min (1 face) to 12 min (10 faces) on 16 vCPUs (AMD EPYC), summing to 20 min.", "r²SCAN relaxation in a fixed cell, 4 runs (spin-polarised, cell with vacuum): from 2.2 min (60 atoms, 20 k-points, 7 steps) to 4.3 min (40 atoms, 30 k-points, 6 steps) on 16 vCPUs (AMD EPYC), summing to 13 min.", "r²SCAN single point, 7 runs (spin-polarised): from 99 s (20 atoms, 768 k-points) to 4.7 min (40 atoms, 72 k-points, cell with vacuum) on 16 vCPUs (AMD EPYC), summing to 23 min.", "Together these used 15 vCPU-hours.", "These runs were for 4 cuts of its faces together."]}}